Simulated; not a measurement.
{"formula": "MnCl2", "space_group": "P-3m1", "property": "relaxed structure and formation energy", "method": {"name": "r²SCAN+U+rVV10 (U = 1.7 eV on Mn)", "program": "dft", "known_error": "On oxides and halides with a U in our tests, it missed measured formation enthalpies by 0.03 eV per atom and volumes by 2% on average. Its competing phases and elements may have used any of our builds. Put on one zero, their energies agreed within 0.13 meV per atom in nine of ten, but about one magnetic run in fifty ended in another state."}, "notes": ["A learned potential took the relaxation's first steps, and DFT finished it. No distortion of lower symmetry was looked for, except any that an order of spins or orbitals brings, so the crystal may be unstable against one.", "The hull is built from a list of measured and predicted phases of these elements, in the same method. Most of those were relaxed by a learned potential and then loosely by DFT, which in a few left the potential's cell as it was.", "The energies of the metals with a U, and of O₂, F₂ and Cl₂, each have a shift that is fitted to measured formation enthalpies.", "The formation energy is relative to Mn's fitted energy and Cl₂'s fitted energy.", "Its gap is called direct or indirect in the zone of the magnetic cell, which is twice as large as the crystal's primitive cell and folds its bands.", "In our tests on five chlorides and bromides, the gap in r²SCAN with a U was up to 1.5 eV too narrow.", "r²SCAN+U+rVV10 can choose the wrong magnetic order, or give one to a crystal that really has none."], "caution": "Some of these results are doubtful; see the notes after them.", "values": {"formation_energy_eV_per_atom": -1.635, "energy_above_hull_meV_per_atom": 0, "band_gap_eV": 3.91, "gap_is_direct": false, "least_direct_gap_eV": 4.02, "density_g_per_cm3": 3.05, "volume_Å3_per_atom": 22.82, "magnetic_order": "antiferromagnetic", "kind_of_order_is_decided_in_this_method": true, "net_moment_μB_per_formula_unit": 0.0, "dimensions_of_bonding": 2, "is_polar": false, "nearest_neighbours_Å": {"Mn–Cl": 2.54}, "neighbours": {"Mn": "6 Cl at 2.54 Å [MnCl₆ octahedron]", "Cl": "3 Mn at 2.54 Å"}, "shortest_distances_of_other_pairs_Å": {"Mn–Mn": 3.69}, "lowest_mixture_of_other_formulas": [{"formula": "MnCl3", "space_group": "P-1", "share_of_atoms": 0.889, "formation_energy_eV_per_atom": -1.253, "structure_is_by_analogy": true}, {"formula": "Mn", "share_of_atoms": 0.111}], "energy_above_that_mixture_meV_per_atom": -522}, "measured": ["Measured on MnCl2 (scacchite, R-3m): density 2.977 g/cm³ (given as specific gravity).", "Measured on MnCl2 (scacchite, R-3m): density 2.977 g/cm³ (298 K, specific gravity).", "Measured on MnCl2 (R-3m): formation enthalpy -482.4 kJ/mol (298 K).", "Measured on MnCl2 (R-3m): formation enthalpy -112 kcal/mol (298 K).", "Measured on MnCl2 (scacchite, R-3m): formation enthalpy -481.3 kJ/mol (298.15 K)."], "structure": {"cell": {"a": 3.69, "c": 5.805}, "sites": [["Mn", "1a", 0, 0, 0], ["Cl", "2d", "1/3", "2/3", 0.2397]], "relaxed_in": "r²SCAN+U+rVV10 (U = 1.7 eV on Mn)", "before_relaxation": {"source": "a calculated one from the Alexandria database", "space_group": "P-3m1", "cell": {"a": 3.712, "c": 6.507}, "sites": [["Mn", "1a", 0, 0, 0], ["Cl", "2d", "1/3", "2/3", 0.2129]]}}, "notes_on_the_results": {"notes": ["Through its 6 Cl, Mn shares edges with 6 Mn.", "The strongest bonds, judged by their lengths, form layers, and the shortest contact between those is Cl–Cl at 3.70 Å.", "Another structure of this formula, one from the Materials Project in space group R-3m, is level with the crystal, and has nearly the same volume.", "The relaxed crystal is itself among the listed phases, one built by analogy with a form of VCl₂.", "The lowest calculated mixture of competing phases rests on the fitted energy of Mn, with which that metal's compounds are usually off by 0.1 eV for each of its atoms, and seldom by over 0.3. Alloys and other metal-rich compounds of Mn are left out in r²SCAN+U+rVV10, and one of them might lower the mixture.", "Occupations of the d shells' natural orbitals, out of 1 for each spin, with U = 1.7 eV on Mn: Mn, majority 1.00 × 5 and minority 0.10 × 2, 0.02 × 3."]}, "run_times": {"relaxation_and_ground_state": ["The learned potential PET-OMat, first guess at the structure, which DFT may not use (3 atoms): 9 s on 4 vCPUs (AMD EPYC).", "r²SCAN+U+rVV10 single point, 14 runs (spin-polarised): from 5 s (3 atoms, 144 k-points) to 15 s (12 atoms, 48 k-points, light settings) on 4 vCPUs (Intel Xeon), summing to 1.9 min.", "r²SCAN+U+rVV10 relaxation, 2 runs (3 atoms, 144 k-points, spin-polarised): 7 s (2 steps) and 10 s (7 steps) on 4 vCPUs (Intel Xeon).", "r²SCAN+U+rVV10 relaxation, 3 runs (spin-polarised): from 6 s (3 atoms, 700 k-points, 3 steps) to 11 s (6 atoms, 400 k-points, 5 steps) on 16 vCPUs (Intel Xeon), summing to 24 s.", "r²SCAN+U+rVV10 single point with band energies (6 atoms, 400 k-points, bands at 76 k-points, spin-polarised): 8 s on 16 vCPUs (Intel Xeon).", "r²SCAN+U+rVV10 single point with band energies, 2 runs (6 atoms, 400 k-points, spin-polarised): 16 s (bands at 28 k-points) and 17 s (bands at 30 k-points) on 4 vCPUs (Intel Xeon).", "Together these used 20 vCPU-minutes."]}}